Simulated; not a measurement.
{"material": "amorphous Si₀.₈Ti₀.₂O₂ on GaN", "family": "amorphous insulators on GaN and silicon carbide", "design": {"channel": "GaN", "host": "Si", "guest": "Ti", "share": 0.2, "nitrogen": 0}, "what": "one periodic stack of amorphous Si₀.₈Ti₀.₂O₂ and GaN(0001), with two interfaces", "formula": "Ga120Ti8H18N120O89Si32", "method": "Quenched from the melt with the learned potential PET-MAD, and partly relaxed in r²SCAN with the channel's inner planes held. The barriers use this stack's line-up, HSE06 edges for the channel, and dielectric-dependent PBE0 edges for the vibrating glass. The channel is two mirrored halves, whose backs are capped with hydrogen and face each other across a gap.", "check_against_measurements": {"summary": "Barriers for holes were compared with 18 photoemission values from three groups, mostly of simple oxides on GaN. A change of insulator within one group's values was 0.63 eV off, against 1.03 eV for predicting no change, but among the metal oxides alone it was hardly better than predicting no change. Barriers for electrons failed the same check (1.6 eV off, no better than no change), and oxynitrides, the interface's own dipole and the other properties are unchecked.", "properties": {"barrier for holes": {"bar": "missed, with an error in a change of 0.63 eV, where 0.5 was allowed and predicting no change gives 1.03", "least_change_taken_as_resolved": "0.65 eV"}}, "failed": {"barrier for electrons": "an error in a change of 1.63 eV, against a bar of 0.50 and 1.60 for predicting no change"}}, "known_limit": "Against 12 measured cases on GaN and SiC, ten of this method's conduction edges were within about 0.8 eV, as often high as low. MgO's was about 3 eV too low, and that of an oxide of Al and Ti 1.5 eV too high. So a change in the barrier for electrons between insulators was no better than predicting none.", "caveats": ["By our own rule, a cell is partly crystallised if its cations' strongest Bragg peak is over half a perfect crystal's. Glassy ones have 0.15 to 0.4 of it, and some lie between.", "The hybrid's gaps of these glasses can miss those of real films by about 2 eV either way. Silica's is 9.9 eV against a measured 8.9 (Afanas'ev and Stesmans, 2000), and MgO's barriers on GaN are 2.3 eV for holes and 0.1 for electrons, against a measured 1.2 and 2.8 (Supardan and colleagues, 2019)."], "against_photoemission": "This very pair wasn't compared. In the check's SiO₂ on GaN, the barrier for holes is within 0.1 eV of the median of 2 series of measurements (whose values span 1.2 eV). This design may miss by another amount.", "quench_ps": 13.8, "partly_crystallised": false, "strongest_bragg_peak_of_the_cations": 0.318, "barriers_ev": {"electrons": 2.376, "holes": 2.227}, "r2scan_gap_at_one_k_point_ev": 0.793, "largest_force_left_ev_angstrom": 0.086, "structure_from_learned_potential": {"lattice_angstrom": [[9.567, 5.524, 0.0], [-9.567, 5.524, 0.0], [0.0, 0.0, 47.097]], "sites_fractional": [["Ga", 0.0098, 0.5038, 0.5974], ["Ga", 0.1714, 0.8374, 0.5934], ["Ga", 0.9956, 0.9926, 0.5969], ["Ga", 0.1664, 0.3295, 0.5935], ["Ga", 0.3372, 0.6597, 0.596], ["Ga", 0.3338, 0.1658, 0.5935], ["Ga", 0.5018, 0.4999, 0.5925], ["Ga", 0.6688, 0.8374, 0.5934], ["Ga", 0.4992, 0.9972, 0.5932], ["Ga", 0.669, 0.3323, 0.5932], ["Ga", 0.8388, 0.6698, 0.5971], ["Ga", 0.8319, 0.1686, 0.5957], ["N", 0.1738, 0.6692, 0.5825], ["N", 0.3388, 0.0052, 0.5799], ["N", 0.1644, 0.159, 0.5826], ["N", 0.3345, 0.4949, 0.5797], ["N", 0.497, 0.8298, 0.5812], ["N", 0.5023, 0.3325, 0.5815], ["N", 0.6693, 0.6677, 0.5827], ["N", 0.8367, 0.0057, 0.5815], ["N", 0.6655, 0.1655, 0.5811], ["N", 0.8379, 0.5003, 0.5838], ["N", 0.0015, 0.8314, 0.5812], ["N", 0.9999, 0.3331, 0.5825], ["Ga", 0.1679, 0.6668, 0.5409], ["Ga", 0.334, 0.0005, 0.5393], ["Ga", 0.1655, 0.1647, 0.5406], ["Ga", 0.3332, 0.4999, 0.5394], ["Ga", 0.4988, 0.8322, 0.5401], ["Ga", 0.5, 0.3328, 0.5397], ["Ga", 0.6678, 0.6673, 0.5405], ["Ga", 0.8347, 0.0017, 0.5405], ["Ga", 0.6667, 0.166, 0.5398], ["Ga", 0.8354, 0.5013, 0.5412], ["Ga", 0.0, 0.8335, 0.5405], ["Ga", 0.9995, 0.3334, 0.5408], ["N", 0.0, 0.5, 0.527], ["N", 0.1667, 0.8333, 0.527], ["N", 0.0, 0.0, 0.527], ["N", 0.1667, 0.3333, 0.527], ["N", 0.3333, 0.6667, 0.527], ["N", 0.3333, 0.1667, 0.527], ["N", 0.5, 0.5, 0.527], ["N", 0.6667, 0.8333, 0.527], ["N", 0.5, 0.0, 0.527], ["N", 0.6667, 0.3333, 0.527], ["N", 0.8333, 0.6667, 0.527], ["N", 0.8333, 0.1667, 0.527], ["Ga", 0.0, 0.5, 0.4854], ["Ga", 0.1667, 0.8333, 0.4854], ["Ga", 0.0, 0.0, 0.4854], ["Ga", 0.1667, 0.3333, 0.4854], ["Ga", 0.3333, 0.6667, 0.4854], ["Ga", 0.3333, 0.1667, 0.4854], ["Ga", 0.5, 0.5, 0.4854], ["Ga", 0.6667, 0.8333, 0.4854], ["Ga", 0.5, 0.0, 0.4854], ["Ga", 0.6667, 0.3333, 0.4854], ["Ga", 0.8333, 0.6667, 0.4854], ["Ga", 0.8333, 0.1667, 0.4854], ["N", 0.1667, 0.6667, 0.4719], ["N", 0.3333, 1.0, 0.4719], ["N", 0.1667, 0.1667, 0.4719], ["N", 0.3333, 0.5, 0.4719], ["N", 0.5, 0.8333, 0.4719], ["N", 0.5, 0.3333, 0.4719], ["N", 0.6667, 0.6667, 0.4719], ["N", 0.8333, 1.0, 0.4719], ["N", 0.6667, 0.1667, 0.4719], ["N", 0.8333, 0.5, 0.4719], ["N", 0.0, 0.8333, 0.4719], ["N", 1.0, 0.3333, 0.4719], ["Ga", 0.1667, 0.6667, 0.4303], ["Ga", 0.3333, 1.0, 0.4303], ["Ga", 0.1667, 0.1667, 0.4303], ["Ga", 0.3333, 0.5, 0.4303], ["Ga", 0.5, 0.8333, 0.4303], ["Ga", 0.5, 0.3333, 0.4303], ["Ga", 0.6667, 0.6667, 0.4303], ["Ga", 0.8333, 1.0, 0.4303], ["Ga", 0.6667, 0.1667, 0.4303], ["Ga", 0.8333, 0.5, 0.4303], ["Ga", 0.0, 0.8333, 0.4303], ["Ga", 1.0, 0.3333, 0.4303], ["N", 0.0, 0.5, 0.4167], ["N", 0.1667, 0.8333, 0.4167], ["N", 0.0, 0.0, 0.4167], ["N", 0.1667, 0.3333, 0.4167], ["N", 0.3333, 0.6667, 0.4167], ["N", 0.3333, 0.1667, 0.4167], ["N", 0.5, 0.5, 0.4167], ["N", 0.6667, 0.8333, 0.4167], ["N", 0.5, 0.0, 0.4167], ["N", 0.6667, 0.3333, 0.4167], ["N", 0.8333, 0.6667, 0.4167], ["N", 0.8333, 0.1667, 0.4167], ["Ga", 0.0, 0.5, 0.3752], ["Ga", 0.1667, 0.8333, 0.3752], ["Ga", 0.0, 0.0, 0.3752], ["Ga", 0.1667, 0.3333, 0.3752], ["Ga", 0.3333, 0.6667, 0.3752], ["Ga", 0.3333, 0.1667, 0.3752], ["Ga", 0.5, 0.5, 0.3752], ["Ga", 0.6667, 0.8333, 0.3752], ["Ga", 0.5, 0.0, 0.3752], ["Ga", 0.6667, 0.3333, 0.3752], ["Ga", 0.8333, 0.6667, 0.3752], ["Ga", 0.8333, 0.1667, 0.3752], ["N", 0.1667, 0.6667, 0.3616], ["N", 0.3333, 1.0, 0.3616], ["N", 0.1667, 0.1667, 0.3616], ["N", 0.3333, 0.5, 0.3616], ["N", 0.5, 0.8333, 0.3616], ["N", 0.5, 0.3333, 0.3616], ["N", 0.6667, 0.6667, 0.3616], ["N", 0.8333, 1.0, 0.3616], ["N", 0.6667, 0.1667, 0.3616], ["N", 0.8333, 0.5, 0.3616], ["N", 0.0, 0.8333, 0.3616], ["N", 1.0, 0.3333, 0.3616], ["H", 0.3333, 1.0, 0.3399], ["H", 0.1667, 0.1667, 0.3399], ["H", 0.3333, 0.5, 0.3399], ["H", 0.5, 0.8333, 0.3399], ["H", 0.6667, 0.6667, 0.3399], ["H", 0.6667, 0.1667, 0.3399], ["H", 0.8333, 0.5, 0.3399], ["H", 0.0, 0.8333, 0.3399], ["H", 1.0, 0.3333, 0.3399], ["Ga", 0.9981, 0.5059, 0.9994], ["Ga", 0.1765, 0.844, 0.9975], ["Ga", 0.0022, 0.9954, 0.9991], ["Ga", 0.1642, 0.3315, 0.0007], ["Ga", 0.3363, 0.6649, 0.9983], ["Ga", 0.3335, 0.17, 0.0002], ["Ga", 0.4986, 0.4988, 0.999], ["Ga", 0.6695, 0.8359, 0.9977], ["Ga", 0.5017, 0.9999, 0.9999], ["Ga", 0.6632, 0.3317, 0.9984], ["Ga", 0.8309, 0.6628, 0.9993], ["Ga", 0.8313, 0.1664, 0.0069], ["N", 0.1706, 0.6704, 0.0114], ["N", 0.3394, 0.0056, 0.0145], ["N", 0.1619, 0.1656, 0.0139], ["N", 0.3307, 0.4982, 0.0138], ["N", 0.5003, 0.8305, 0.0126], ["N", 0.5005, 0.3359, 0.0136], ["N", 0.6665, 0.6682, 0.0126], ["N", 0.8359, 0.0007, 0.0133], ["N", 0.6667, 0.1681, 0.015], ["N", 0.8306, 0.4955, 0.0138], ["N", 0.002, 0.828, 0.0132], ["N", 0.9977, 0.3376, 0.0138], ["Ga", 0.168, 0.6683, 0.0539], ["Ga", 0.334, 0.0006, 0.055], ["Ga", 0.166, 0.1661, 0.055], ["Ga", 0.3337, 0.5003, 0.0548], ["Ga", 0.5001, 0.8327, 0.0543], ["Ga", 0.5001, 0.3338, 0.0547], ["Ga", 0.6666, 0.6667, 0.0542], ["Ga", 0.8337, 0.9981, 0.0553], ["Ga", 0.665, 0.1672, 0.056], ["Ga", 0.8326, 0.4989, 0.0548], ["Ga", 0.0007, 0.8319, 0.0544], ["Ga", 0.0011, 0.3356, 0.0557], ["N", 0.0, 0.5, 0.0687], ["N", 0.1667, 0.8333, 0.0687], ["N", 0.0, 0.0, 0.0687], ["N", 0.1667, 0.3333, 0.0687], ["N", 0.3333, 0.6667, 0.0687], ["N", 0.3333, 0.1667, 0.0687], ["N", 0.5, 0.5, 0.0687], ["N", 0.6667, 0.8333, 0.0687], ["N", 0.5, 0.0, 0.0687], ["N", 0.6667, 0.3333, 0.0687], ["N", 0.8333, 0.6667, 0.0687], ["N", 0.8333, 0.1667, 0.0687], ["Ga", 0.0, 0.5, 0.1103], ["Ga", 0.1667, 0.8333, 0.1103], ["Ga", 0.0, 0.0, 0.1103], ["Ga", 0.1667, 0.3333, 0.1103], ["Ga", 0.3333, 0.6667, 0.1103], ["Ga", 0.3333, 0.1667, 0.1103], ["Ga", 0.5, 0.5, 0.1103], ["Ga", 0.6667, 0.8333, 0.1103], ["Ga", 0.5, 0.0, 0.1103], ["Ga", 0.6667, 0.3333, 0.1103], ["Ga", 0.8333, 0.6667, 0.1103], ["Ga", 0.8333, 0.1667, 0.1103], ["N", 0.1667, 0.6667, 0.1239], ["N", 0.3333, 1.0, 0.1239], ["N", 0.1667, 0.1667, 0.1239], ["N", 0.3333, 0.5, 0.1239], ["N", 0.5, 0.8333, 0.1239], ["N", 0.5, 0.3333, 0.1239], ["N", 0.6667, 0.6667, 0.1239], ["N", 0.8333, 1.0, 0.1239], ["N", 0.6667, 0.1667, 0.1239], ["N", 0.8333, 0.5, 0.1239], ["N", 0.0, 0.8333, 0.1239], ["N", 1.0, 0.3333, 0.1239], ["Ga", 0.1667, 0.6667, 0.1654], ["Ga", 0.3333, 1.0, 0.1654], ["Ga", 0.1667, 0.1667, 0.1654], ["Ga", 0.3333, 0.5, 0.1654], ["Ga", 0.5, 0.8333, 0.1654], ["Ga", 0.5, 0.3333, 0.1654], ["Ga", 0.6667, 0.6667, 0.1654], ["Ga", 0.8333, 1.0, 0.1654], ["Ga", 0.6667, 0.1667, 0.1654], ["Ga", 0.8333, 0.5, 0.1654], ["Ga", 0.0, 0.8333, 0.1654], ["Ga", 1.0, 0.3333, 0.1654], ["N", 0.0, 0.5, 0.179], ["N", 0.1667, 0.8333, 0.179], ["N", 0.0, 0.0, 0.179], ["N", 0.1667, 0.3333, 0.179], ["N", 0.3333, 0.6667, 0.179], ["N", 0.3333, 0.1667, 0.179], ["N", 0.5, 0.5, 0.179], ["N", 0.6667, 0.8333, 0.179], ["N", 0.5, 0.0, 0.179], ["N", 0.6667, 0.3333, 0.179], ["N", 0.8333, 0.6667, 0.179], ["N", 0.8333, 0.1667, 0.179], ["Ga", 0.0, 0.5, 0.2206], ["Ga", 0.1667, 0.8333, 0.2206], ["Ga", 0.0, 0.0, 0.2206], ["Ga", 0.1667, 0.3333, 0.2206], ["Ga", 0.3333, 0.6667, 0.2206], ["Ga", 0.3333, 0.1667, 0.2206], ["Ga", 0.5, 0.5, 0.2206], ["Ga", 0.6667, 0.8333, 0.2206], ["Ga", 0.5, 0.0, 0.2206], ["Ga", 0.6667, 0.3333, 0.2206], ["Ga", 0.8333, 0.6667, 0.2206], ["Ga", 0.8333, 0.1667, 0.2206], ["N", 0.1667, 0.6667, 0.2342], ["N", 0.3333, 1.0, 0.2342], ["N", 0.1667, 0.1667, 0.2342], ["N", 0.3333, 0.5, 0.2342], ["N", 0.5, 0.8333, 0.2342], ["N", 0.5, 0.3333, 0.2342], ["N", 0.6667, 0.6667, 0.2342], ["N", 0.8333, 1.0, 0.2342], ["N", 0.6667, 0.1667, 0.2342], ["N", 0.8333, 0.5, 0.2342], ["N", 0.0, 0.8333, 0.2342], ["N", 1.0, 0.3333, 0.2342], ["H", 0.3333, 1.0, 0.2558], ["H", 0.1667, 0.1667, 0.2558], ["H", 0.3333, 0.5, 0.2558], ["H", 0.5, 0.8333, 0.2558], ["H", 0.6667, 0.6667, 0.2558], ["H", 0.6667, 0.1667, 0.2558], ["H", 0.8333, 0.5, 0.2558], ["H", 0.0, 0.8333, 0.2558], ["H", 1.0, 0.3333, 0.2558], ["O", 0.213, 0.2867, 0.8145], ["O", 0.4912, 0.0994, 0.8231], ["O", 0.1489, 0.004, 0.9197], ["Si", 0.908, 0.2604, 0.7923], ["Ti", 0.3013, 0.4853, 0.8735], ["Si", 0.8207, 0.4799, 0.8785], ["Si", 0.7069, 0.0813, 0.8953], ["O", 0.0621, 0.395, 0.7968], ["O", 0.7335, 0.8856, 0.7886], ["O", 0.1037, 0.6603, 0.6833], ["Ti", 0.447, 0.7795, 0.7131], ["Si", 0.5029, 0.3445, 0.8593], ["O", 0.3106, 0.47, 0.7743], ["Si", 0.328, 0.3693, 0.7514], ["O", 0.6633, 0.885, 0.6299], ["O", 0.7793, 0.0427, 0.6831], ["O", 0.9171, 0.7042, 0.7614], ["Si", 0.7232, 0.1141, 0.7054], ["Si", 0.7415, 0.757, 0.7097], ["O", 0.2044, 0.3359, 0.6308], ["O", 0.4342, 0.7802, 0.7585], ["O", 0.3636, 0.6696, 0.8762], ["O", 0.3512, 0.952, 0.7775], ["O", 0.3279, 0.2405, 0.7676], ["O", 0.4734, 0.4391, 0.733], ["Si", 0.9866, 0.8611, 0.7493], ["O", 0.5569, 0.0199, 0.9633], ["O", 0.8387, 0.5013, 0.9122], ["O", 0.4678, 0.4884, 0.961], ["O", 0.2101, 0.3336, 0.7262], ["O", 0.8459, 0.6838, 0.6352], ["O", 0.297, 0.4825, 0.9169], ["Si", 0.9868, 0.612, 0.7706], ["O", 0.484, 0.0038, 0.6334], ["Si", 0.4729, 0.9813, 0.8013], ["Si", 0.7479, 0.2795, 0.6558], ["O", 0.2978, 0.1642, 0.9629], ["O", 0.0028, 0.7476, 0.9295], ["O", 0.8318, 0.1515, 0.819], ["O", 0.646, 0.1635, 0.6793], ["O", 0.8837, 0.3837, 0.867], ["O", 0.2085, 0.9033, 0.6295], ["Si", 0.9727, 0.3207, 0.8821], ["Si", 0.5754, 0.1471, 0.9434], ["O", 0.5421, 0.3597, 0.6843], ["Si", 0.231, 0.4428, 0.7014], ["O", 0.4917, 0.3487, 0.8245], ["O", 0.3399, 0.4423, 0.6777], ["O", 0.1167, 0.3403, 0.9632], ["Si", 0.2757, 0.0372, 0.9426], ["Ti", 0.1421, 0.4756, 0.9412], ["Si", 0.4281, 0.5738, 0.9396], ["O", 0.9547, 0.0001, 0.8228], ["O", 0.0643, 0.522, 0.6342], ["O", 0.0279, 0.8508, 0.6754], ["O", 0.3784, 0.6171, 0.6315], ["O", 0.6915, 0.8561, 0.96], ["O", 0.7707, 0.7961, 0.6761], ["O", 0.9201, 0.1364, 0.7744], ["O", 0.6122, 0.9964, 0.7262], ["Ti", 0.6325, 0.9713, 0.6567], ["Ti", 0.1597, 0.8398, 0.6959], ["O", 0.6924, 0.1773, 0.9192], ["O", 0.9801, 0.9461, 0.9625], ["Si", 0.9059, 0.5914, 0.941], ["O", 0.1558, 0.6936, 0.7686], ["O", 0.7874, 0.1929, 0.6336], ["O", 0.7971, 0.5954, 0.9628], ["Ti", 0.3211, 0.7426, 0.846], ["O", 0.3019, 0.5468, 0.8293], ["Si", 0.9934, 0.8903, 0.932], ["Ti", 0.6261, 0.9047, 0.7614], ["Si", 0.3457, 0.0074, 0.6466], ["Si", 0.8034, 0.3502, 0.744], ["O", 0.95, 0.9582, 0.6339], ["O", 0.6487, 0.3305, 0.6364], ["O", 0.3326, 0.6316, 0.9579], ["O", 0.5618, 0.6758, 0.9205], ["O", 0.383, 0.1765, 0.638], ["O", 0.634, 0.2913, 0.9609], ["Si", 0.3033, 0.8165, 0.7578], ["Ti", 0.3315, 0.2255, 0.8067], ["O", 0.4288, 0.181, 0.8684], ["O", 0.6618, 0.9279, 0.9063], ["O", 0.0441, 0.9669, 0.7754], ["O", 0.3416, 0.9057, 0.8611], ["O", 0.666, 0.355, 0.7326], ["O", 0.4801, 0.446, 0.6344], ["Si", 0.8557, 0.0311, 0.8029], ["O", 0.1161, 0.8899, 0.7292], ["O", 0.8689, 0.1552, 0.8849], ["O", 0.1395, 0.6624, 0.8369], ["O", 0.4417, 0.8372, 0.816], ["O", 0.8996, 0.6176, 0.8584], ["O", 0.3131, 0.6011, 0.7124], ["O", 0.4211, 0.4211, 0.8707], ["O", 0.6604, 0.4164, 0.8698], ["Si", 0.0373, 0.5112, 0.6681], ["O", 0.8697, 0.8676, 0.7295], ["O", 0.2203, 0.0487, 0.8185], ["O", 0.9405, 0.5022, 0.7441], ["O", 0.9309, 0.5524, 0.802], ["O", 0.3221, 0.9877, 0.6796], ["O", 0.6093, 0.7639, 0.723], ["O", 0.1171, 0.3576, 0.8663], ["Si", 0.5988, 0.4375, 0.7164], ["O", 0.8654, 0.4177, 0.6705], ["Si", 0.6963, 0.831, 0.9269], ["Si", 0.4662, 0.0644, 0.8581], ["Si", 0.06, 0.9528, 0.8098], ["O", 0.0121, 0.7973, 0.8183], ["O", 0.7994, 0.2948, 0.7757], ["Si", 0.9937, 0.6537, 0.8305], ["O", 0.234, 0.8953, 0.9609], ["O", 0.8302, 0.2534, 0.7217], ["O", 0.0257, 0.4012, 0.9122], ["O", 0.0946, 0.4168, 0.6836], ["O", 0.7156, 0.5976, 0.7107], ["O", 0.4889, 0.8357, 0.6768], ["O", 0.0063, 0.5351, 0.958], ["O", 0.8478, 0.8553, 0.9157], ["Si", 0.5096, 0.3306, 0.6514], ["Si", 0.8998, 0.8242, 0.6548], ["O", 0.6091, 0.0315, 0.7807], ["Si", 0.223, 0.4329, 0.8049], ["Si", 0.3373, 0.4672, 0.6445], ["O", 0.3114, 0.8366, 0.7233], ["O", 0.6098, 0.076, 0.8688], ["O", 0.4263, 0.092, 0.9266]]}, "structure_after_r2scan": {"lattice_angstrom": [[9.567, 5.524, 0.0], [-9.567, 5.524, 0.0], [0.0, 0.0, 47.097]], "sites_fractional": [["Ga", 0.0101, 0.5047, 0.598], ["Ga", 0.1714, 0.838, 0.5943], ["Ga", 0.9955, 0.9937, 0.5976], ["Ga", 0.1667, 0.3302, 0.5943], ["Ga", 0.3375, 0.6607, 0.5966], ["Ga", 0.334, 0.1663, 0.594], ["Ga", 0.5021, 0.5006, 0.5931], ["Ga", 0.6687, 0.8381, 0.5943], ["Ga", 0.4994, 0.9979, 0.594], ["Ga", 0.6694, 0.3332, 0.5938], ["Ga", 0.8391, 0.671, 0.5978], ["Ga", 0.8321, 0.1695, 0.5965], ["N", 0.1742, 0.6701, 0.5829], ["N", 0.339, 0.0057, 0.5803], ["N", 0.1648, 0.1601, 0.5829], ["N", 0.3351, 0.4959, 0.5801], ["N", 0.4973, 0.8309, 0.5816], ["N", 0.5026, 0.3333, 0.5819], ["N", 0.6694, 0.6685, 0.583], ["N", 0.8366, 0.0066, 0.5819], ["N", 0.6657, 0.1664, 0.5815], ["N", 0.8381, 0.5013, 0.5842], ["N", 0.0019, 0.8326, 0.5817], ["N", 0.0004, 0.334, 0.5829], ["Ga", 0.1681, 0.6671, 0.5412], ["Ga", 0.3341, 0.0005, 0.5396], ["Ga", 0.1654, 0.1649, 0.5408], ["Ga", 0.3332, 0.5, 0.5397], ["Ga", 0.4989, 0.8324, 0.5404], ["Ga", 0.5001, 0.333, 0.5399], ["Ga", 0.6679, 0.6676, 0.5408], ["Ga", 0.8347, 0.0018, 0.5408], ["Ga", 0.6667, 0.1661, 0.5401], ["Ga", 0.8354, 0.5015, 0.5414], ["Ga", 0.0001, 0.8336, 0.5408], ["Ga", 0.9995, 0.3334, 0.5411], ["N", 0.0, 0.5, 0.527], ["N", 0.1667, 0.8333, 0.527], ["N", 0.0, 0.0, 0.527], ["N", 0.1667, 0.3333, 0.527], ["N", 0.3333, 0.6667, 0.527], ["N", 0.3333, 0.1667, 0.527], ["N", 0.5, 0.5, 0.527], ["N", 0.6667, 0.8333, 0.527], ["N", 0.5, 0.0, 0.527], ["N", 0.6667, 0.3333, 0.527], ["N", 0.8333, 0.6667, 0.527], ["N", 0.8333, 0.1667, 0.527], ["Ga", 0.0, 0.5, 0.4854], ["Ga", 0.1667, 0.8333, 0.4854], ["Ga", 0.0, 0.0, 0.4854], ["Ga", 0.1667, 0.3333, 0.4854], ["Ga", 0.3333, 0.6667, 0.4854], ["Ga", 0.3333, 0.1667, 0.4854], ["Ga", 0.5, 0.5, 0.4854], ["Ga", 0.6667, 0.8333, 0.4854], ["Ga", 0.5, 0.0, 0.4854], ["Ga", 0.6667, 0.3333, 0.4854], ["Ga", 0.8333, 0.6667, 0.4854], ["Ga", 0.8333, 0.1667, 0.4854], ["N", 0.1667, 0.6667, 0.4719], ["N", 0.3333, 1.0, 0.4719], ["N", 0.1667, 0.1667, 0.4719], ["N", 0.3333, 0.5, 0.4719], ["N", 0.5, 0.8333, 0.4719], ["N", 0.5, 0.3333, 0.4719], ["N", 0.6667, 0.6667, 0.4719], ["N", 0.8333, 1.0, 0.4719], ["N", 0.6667, 0.1667, 0.4719], ["N", 0.8333, 0.5, 0.4719], ["N", 0.0, 0.8333, 0.4719], ["N", 1.0, 0.3333, 0.4719], ["Ga", 0.1667, 0.6667, 0.4303], ["Ga", 0.3333, 1.0, 0.4303], ["Ga", 0.1667, 0.1667, 0.4303], ["Ga", 0.3333, 0.5, 0.4303], ["Ga", 0.5, 0.8333, 0.4303], ["Ga", 0.5, 0.3333, 0.4303], ["Ga", 0.6667, 0.6667, 0.4303], ["Ga", 0.8333, 1.0, 0.4303], ["Ga", 0.6667, 0.1667, 0.4303], ["Ga", 0.8333, 0.5, 0.4303], ["Ga", 0.0, 0.8333, 0.4303], ["Ga", 1.0, 0.3333, 0.4303], ["N", 0.0, 0.5, 0.4167], ["N", 0.1667, 0.8333, 0.4167], ["N", 0.0, 0.0, 0.4167], ["N", 0.1667, 0.3333, 0.4167], ["N", 0.3333, 0.6667, 0.4167], ["N", 0.3333, 0.1667, 0.4167], ["N", 0.5, 0.5, 0.4167], ["N", 0.6667, 0.8333, 0.4167], ["N", 0.5, 0.0, 0.4167], ["N", 0.6667, 0.3333, 0.4167], ["N", 0.8333, 0.6667, 0.4167], ["N", 0.8333, 0.1667, 0.4167], ["Ga", 0.0, 0.5, 0.3752], ["Ga", 0.1667, 0.8333, 0.3752], ["Ga", 0.0, 0.0, 0.3752], ["Ga", 0.1667, 0.3333, 0.3752], ["Ga", 0.3333, 0.6667, 0.3752], ["Ga", 0.3333, 0.1667, 0.3752], ["Ga", 0.5, 0.5, 0.3752], ["Ga", 0.6667, 0.8333, 0.3752], ["Ga", 0.5, 0.0, 0.3752], ["Ga", 0.6667, 0.3333, 0.3752], ["Ga", 0.8333, 0.6667, 0.3752], ["Ga", 0.8333, 0.1667, 0.3752], ["N", 0.1667, 0.6667, 0.3616], ["N", 0.3333, 1.0, 0.3616], ["N", 0.1667, 0.1667, 0.3616], ["N", 0.3333, 0.5, 0.3616], ["N", 0.5, 0.8333, 0.3616], ["N", 0.5, 0.3333, 0.3616], ["N", 0.6667, 0.6667, 0.3616], ["N", 0.8333, 1.0, 0.3616], ["N", 0.6667, 0.1667, 0.3616], ["N", 0.8333, 0.5, 0.3616], ["N", 0.0, 0.8333, 0.3616], ["N", 1.0, 0.3333, 0.3616], ["H", 0.3333, 1.0, 0.3399], ["H", 0.1667, 0.1667, 0.3399], ["H", 0.3333, 0.5, 0.3399], ["H", 0.5, 0.8333, 0.3399], ["H", 0.6667, 0.6667, 0.3399], ["H", 0.6667, 0.1667, 0.3399], ["H", 0.8333, 0.5, 0.3399], ["H", 0.0, 0.8333, 0.3399], ["H", 1.0, 0.3333, 0.3399], ["Ga", 0.9964, 0.5059, 0.9996], ["Ga", 0.1749, 0.8436, 0.9981], ["Ga", 0.0005, 0.9947, 0.9995], ["Ga", 0.163, 0.3314, 0.0013], ["Ga", 0.334, 0.6638, 0.9983], ["Ga", 0.3317, 0.1692, 0.0005], ["Ga", 0.4968, 0.4986, 0.9991], ["Ga", 0.6675, 0.8348, 0.9982], ["Ga", 0.5005, 0.9994, 0.0004], ["Ga", 0.6608, 0.3306, 0.999], ["Ga", 0.8296, 0.6626, 0.9997], ["Ga", 0.8313, 0.1669, 0.0068], ["N", 0.1691, 0.6701, 0.0116], ["N", 0.3381, 0.0053, 0.0147], ["N", 0.1602, 0.1649, 0.0142], ["N", 0.3295, 0.4982, 0.0139], ["N", 0.4985, 0.8296, 0.0128], ["N", 0.4985, 0.3357, 0.0137], ["N", 0.665, 0.6673, 0.0128], ["N", 0.8342, 0.0002, 0.0134], ["N", 0.6661, 0.1676, 0.0151], ["N", 0.8289, 0.4948, 0.014], ["N", 0.0009, 0.8276, 0.0135], ["N", 0.9968, 0.3383, 0.0141], ["Ga", 0.1679, 0.6682, 0.0539], ["Ga", 0.3338, 0.0006, 0.0551], ["Ga", 0.1657, 0.1661, 0.0551], ["Ga", 0.3336, 0.5004, 0.0549], ["Ga", 0.4996, 0.8324, 0.0543], ["Ga", 0.4998, 0.3339, 0.0547], ["Ga", 0.6663, 0.6664, 0.0542], ["Ga", 0.8335, 0.9981, 0.0553], ["Ga", 0.665, 0.1672, 0.0559], ["Ga", 0.8325, 0.4989, 0.0549], ["Ga", 0.0005, 0.8318, 0.0545], ["Ga", 0.0009, 0.3357, 0.0557], ["N", 0.0, 0.5, 0.0687], ["N", 0.1667, 0.8333, 0.0687], ["N", 0.0, 0.0, 0.0687], ["N", 0.1667, 0.3333, 0.0687], ["N", 0.3333, 0.6667, 0.0687], ["N", 0.3333, 0.1667, 0.0687], ["N", 0.5, 0.5, 0.0687], ["N", 0.6667, 0.8333, 0.0687], ["N", 0.5, 0.0, 0.0687], ["N", 0.6667, 0.3333, 0.0687], ["N", 0.8333, 0.6667, 0.0687], ["N", 0.8333, 0.1667, 0.0687], ["Ga", 0.0, 0.5, 0.1103], ["Ga", 0.1667, 0.8333, 0.1103], ["Ga", 0.0, 0.0, 0.1103], ["Ga", 0.1667, 0.3333, 0.1103], ["Ga", 0.3333, 0.6667, 0.1103], ["Ga", 0.3333, 0.1667, 0.1103], ["Ga", 0.5, 0.5, 0.1103], ["Ga", 0.6667, 0.8333, 0.1103], ["Ga", 0.5, 0.0, 0.1103], ["Ga", 0.6667, 0.3333, 0.1103], ["Ga", 0.8333, 0.6667, 0.1103], ["Ga", 0.8333, 0.1667, 0.1103], ["N", 0.1667, 0.6667, 0.1239], ["N", 0.3333, 1.0, 0.1239], ["N", 0.1667, 0.1667, 0.1239], ["N", 0.3333, 0.5, 0.1239], ["N", 0.5, 0.8333, 0.1239], ["N", 0.5, 0.3333, 0.1239], ["N", 0.6667, 0.6667, 0.1239], ["N", 0.8333, 1.0, 0.1239], ["N", 0.6667, 0.1667, 0.1239], ["N", 0.8333, 0.5, 0.1239], ["N", 0.0, 0.8333, 0.1239], ["N", 1.0, 0.3333, 0.1239], ["Ga", 0.1667, 0.6667, 0.1654], ["Ga", 0.3333, 1.0, 0.1654], ["Ga", 0.1667, 0.1667, 0.1654], ["Ga", 0.3333, 0.5, 0.1654], ["Ga", 0.5, 0.8333, 0.1654], ["Ga", 0.5, 0.3333, 0.1654], ["Ga", 0.6667, 0.6667, 0.1654], ["Ga", 0.8333, 1.0, 0.1654], ["Ga", 0.6667, 0.1667, 0.1654], ["Ga", 0.8333, 0.5, 0.1654], ["Ga", 0.0, 0.8333, 0.1654], ["Ga", 1.0, 0.3333, 0.1654], ["N", 0.0, 0.5, 0.179], ["N", 0.1667, 0.8333, 0.179], ["N", 0.0, 0.0, 0.179], ["N", 0.1667, 0.3333, 0.179], ["N", 0.3333, 0.6667, 0.179], ["N", 0.3333, 0.1667, 0.179], ["N", 0.5, 0.5, 0.179], ["N", 0.6667, 0.8333, 0.179], ["N", 0.5, 0.0, 0.179], ["N", 0.6667, 0.3333, 0.179], ["N", 0.8333, 0.6667, 0.179], ["N", 0.8333, 0.1667, 0.179], ["Ga", 0.0, 0.5, 0.2206], ["Ga", 0.1667, 0.8333, 0.2206], ["Ga", 0.0, 0.0, 0.2206], ["Ga", 0.1667, 0.3333, 0.2206], ["Ga", 0.3333, 0.6667, 0.2206], ["Ga", 0.3333, 0.1667, 0.2206], ["Ga", 0.5, 0.5, 0.2206], ["Ga", 0.6667, 0.8333, 0.2206], ["Ga", 0.5, 0.0, 0.2206], ["Ga", 0.6667, 0.3333, 0.2206], ["Ga", 0.8333, 0.6667, 0.2206], ["Ga", 0.8333, 0.1667, 0.2206], ["N", 0.1667, 0.6667, 0.2342], ["N", 0.3333, 1.0, 0.2342], ["N", 0.1667, 0.1667, 0.2342], ["N", 0.3333, 0.5, 0.2342], ["N", 0.5, 0.8333, 0.2342], ["N", 0.5, 0.3333, 0.2342], ["N", 0.6667, 0.6667, 0.2342], ["N", 0.8333, 1.0, 0.2342], ["N", 0.6667, 0.1667, 0.2342], ["N", 0.8333, 0.5, 0.2342], ["N", 0.0, 0.8333, 0.2342], ["N", 1.0, 0.3333, 0.2342], ["H", 0.3333, 1.0, 0.2558], ["H", 0.1667, 0.1667, 0.2558], ["H", 0.3333, 0.5, 0.2558], ["H", 0.5, 0.8333, 0.2558], ["H", 0.6667, 0.6667, 0.2558], ["H", 0.6667, 0.1667, 0.2558], ["H", 0.8333, 0.5, 0.2558], ["H", 0.0, 0.8333, 0.2558], ["H", 1.0, 0.3333, 0.2558], ["O", 0.2077, 0.2848, 0.8152], ["O", 0.4778, 0.0939, 0.8244], ["O", 0.1391, 0.0045, 0.9205], ["Si", 0.9018, 0.2587, 0.7924], ["Ti", 0.2892, 0.4805, 0.8731], ["Si", 0.8071, 0.4722, 0.8791], ["Si", 0.6928, 0.0762, 0.8958], ["O", 0.0561, 0.3925, 0.7969], ["O", 0.7261, 0.8847, 0.7904], ["O", 0.1028, 0.6619, 0.6844], ["Ti", 0.4457, 0.7808, 0.7138], ["Si", 0.4895, 0.3376, 0.8609], ["O", 0.3072, 0.4696, 0.775], ["Si", 0.3257, 0.3701, 0.7519], ["O", 0.665, 0.8851, 0.6308], ["O", 0.7753, 0.0438, 0.6841], ["O", 0.917, 0.7052, 0.7619], ["Si", 0.7195, 0.1165, 0.7062], ["Si", 0.7397, 0.7596, 0.7101], ["O", 0.204, 0.3371, 0.6317], ["O", 0.4325, 0.7824, 0.7591], ["O", 0.3442, 0.6635, 0.8775], ["O", 0.3449, 0.9531, 0.7775], ["O", 0.324, 0.2411, 0.768], ["O", 0.473, 0.4426, 0.734], ["Si", 0.9851, 0.8616, 0.7497], ["O", 0.5468, 0.0176, 0.9636], ["O", 0.8342, 0.4998, 0.9126], ["O", 0.4606, 0.4863, 0.9613], ["O", 0.2079, 0.3349, 0.7266], ["O", 0.845, 0.6869, 0.6359], ["O", 0.2867, 0.4763, 0.9172], ["Si", 0.9854, 0.6122, 0.7712], ["O", 0.4853, 0.0076, 0.6341], ["Si", 0.4599, 0.977, 0.8023], ["Si", 0.7485, 0.2826, 0.6564], ["O", 0.2899, 0.1612, 0.9637], ["O", 0.996, 0.7473, 0.9295], ["O", 0.8302, 0.1536, 0.8198], ["O", 0.6451, 0.1673, 0.6799], ["O", 0.8752, 0.3805, 0.8678], ["O", 0.209, 0.9025, 0.6305], ["Si", 0.9597, 0.3121, 0.8827], ["Si", 0.5663, 0.1449, 0.9437], ["O", 0.5386, 0.3597, 0.6849], ["Si", 0.2301, 0.4447, 0.7019], ["O", 0.4833, 0.3454, 0.8261], ["O", 0.3402, 0.446, 0.6783], ["O", 0.1116, 0.339, 0.9641], ["Si", 0.2669, 0.0356, 0.9428], ["Ti", 0.1331, 0.469, 0.9411], ["Si", 0.419, 0.5687, 0.9394], ["O", 0.9486, 0.9984, 0.8239], ["O", 0.0619, 0.5246, 0.6349], ["O", 0.0268, 0.8539, 0.6763], ["O", 0.3757, 0.6191, 0.6325], ["O", 0.6783, 0.848, 0.9604], ["O", 0.7715, 0.8012, 0.6768], ["O", 0.9111, 0.1321, 0.7748], ["O", 0.6098, 0.0011, 0.7274], ["Ti", 0.6321, 0.9728, 0.6572], ["Ti", 0.1597, 0.843, 0.6964], ["O", 0.6858, 0.1755, 0.92], ["O", 0.9684, 0.9382, 0.9633], ["Si", 0.9021, 0.5909, 0.941], ["O", 0.1549, 0.6935, 0.7701], ["O", 0.7891, 0.1964, 0.6344], ["O", 0.795, 0.5941, 0.9635], ["Ti", 0.3024, 0.7358, 0.8473], ["O", 0.2905, 0.5424, 0.8302], ["Si", 0.9838, 0.8884, 0.9323], ["Ti", 0.6249, 0.9092, 0.7628], ["Si", 0.3463, 0.0094, 0.6473], ["Si", 0.8007, 0.3518, 0.7445], ["O", 0.9539, 0.9634, 0.6348], ["O", 0.6489, 0.3333, 0.6371], ["O", 0.3251, 0.627, 0.9581], ["O", 0.5524, 0.6709, 0.9203], ["O", 0.383, 0.1782, 0.6388], ["O", 0.6241, 0.2873, 0.9618], ["Si", 0.3, 0.8166, 0.7582], ["Ti", 0.3261, 0.2231, 0.8071], ["O", 0.4083, 0.1729, 0.8694], ["O", 0.6479, 0.9243, 0.9075], ["O", 0.0378, 0.9646, 0.7764], ["O", 0.3231, 0.8988, 0.8625], ["O", 0.6644, 0.3592, 0.7334], ["O", 0.4803, 0.4482, 0.6351], ["Si", 0.851, 0.0308, 0.804], ["O", 0.1169, 0.8921, 0.73], ["O", 0.8532, 0.1466, 0.8847], ["O", 0.1173, 0.6481, 0.8408], ["O", 0.4213, 0.8307, 0.8167], ["O", 0.873, 0.606, 0.8577], ["O", 0.3124, 0.6018, 0.7137], ["O", 0.4131, 0.4197, 0.8723], ["O", 0.6429, 0.399, 0.8734], ["Si", 0.0363, 0.5138, 0.6688], ["O", 0.8671, 0.8676, 0.7303], ["O", 0.2128, 0.0475, 0.8197], ["O", 0.9402, 0.5014, 0.7451], ["O", 0.9243, 0.5509, 0.8023], ["O", 0.324, 0.9914, 0.6803], ["O", 0.6078, 0.7669, 0.7237], ["O", 0.1056, 0.3504, 0.8674], ["Si", 0.5966, 0.4402, 0.7169], ["O", 0.8644, 0.4199, 0.6716], ["Si", 0.6852, 0.8267, 0.9271], ["Si", 0.4475, 0.0574, 0.8591], ["Si", 0.053, 0.9501, 0.8107], ["O", 0.0063, 0.7957, 0.8201], ["O", 0.7921, 0.2927, 0.7761], ["Si", 0.9781, 0.6471, 0.8314], ["O", 0.2251, 0.8945, 0.9613], ["O", 0.8282, 0.2554, 0.7223], ["O", 0.0085, 0.3827, 0.9138], ["O", 0.0937, 0.4196, 0.6843], ["O", 0.7135, 0.6003, 0.7111], ["O", 0.4891, 0.8413, 0.6775], ["O", 0.0035, 0.5362, 0.9583], ["O", 0.8378, 0.8535, 0.9162], ["Si", 0.5093, 0.3324, 0.652], ["Si", 0.9, 0.828, 0.6554], ["O", 0.6008, 0.0281, 0.7832], ["Si", 0.2168, 0.4301, 0.8051], ["Si", 0.337, 0.4692, 0.645], ["O", 0.3087, 0.8356, 0.7238], ["O", 0.5906, 0.0698, 0.8705], ["O", 0.4176, 0.0906, 0.9269]]}, "definitions": "The barrier for holes is the channel's valence edge less the insulator's, and that for electrons is the insulator's conduction edge less the channel's. By our own rule, the glass's valence edge passes over one filled level for every 20 anions, which in oxides usually puts it 0.2 to 0.7 eV under the highest, and with nitrogen can put it further. Its conduction edge passes over up to as many empty levels that are spread over fewer than ten atoms.", "run_times": ["r²SCAN and HSE06 on the channel's crystal (4 atoms): 11 s on 16 vCPUs (Intel Xeon).", "melt, quench and vibrations of the glass with PET-MAD, 6 runs (120 atoms): 1,881 to 2,859 s each on 4 vCPUs (AMD EPYC).", "r²SCAN relaxation of the glass in the DFT code, 6 runs (120 atoms): 203 to 392 s each on 16 vCPUs (AMD EPYC).", "levels of the glass in the DFT code, once with HSE06 and twice with dielectric-dependent PBE0, 6 runs (120 atoms): 291 to 526 s each on 16 vCPUs (AMD EPYC, Intel Xeon).", "melt and quench of the insulator on the channel with PET-MAD, 10 runs (297 atoms): 1,023 to 2,937 s each on 16 vCPUs (AMD EPYC, Intel Xeon).", "r²SCAN relaxation of the stack in the DFT code, 10 runs (387 atoms): 346 to 816 s each on 16 vCPUs (AMD EPYC, Intel Xeon)."]}